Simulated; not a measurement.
{"formula": "Cs2ZrF6", "space_group": "P-3m1", "property": "point defect", "of": {"defect": "interstitial H"}, "method": {"name": "HSE06 supercell at one k-point, with the atoms held where r²SCAN left them after a search in PBEsol, and corrected for its size", "program": "VASP 6.6.1, with our DFT code for the band gap and the permittivities, and pydefect 0.10.1 for the correction", "known_error": "Hydrogen's levels were 0.09 eV from measured ones on average in eight semiconductors, though in wide gaps it came out deep where a shallow state is also seen."}, "notes": ["Charges from +1 to −1 were calculated, in a supercell of 54 atoms whose images lie 10.0 Å apart. There, at one mean-value k-point, away from Γ, VASP relaxed ten defect structures with PBEsol, and then, with r²SCAN, the best at each charge that the defect held. A relaxation stops, often at its first step in the second functional, once it is predicted to gain under 4 meV more in the first or 8 meV in the second, and that gain is counted. One that runs out of steps may have up to 50 meV left. The size correction (after Kumagai and Oba) uses a static permittivity of 7.5 to 7.6 by axis.", "Only its likeliest places were calculated, so a lower one may have been missed. Only the nearest neighbours are listed, so longer bonds may be left out.", "The remaining notes are on the crystal's structure and ground state.", "The gap of a halide in r²SCAN is typically 25 to 35% too narrow, by our tests."], "caution": "Some of these results are doubtful; see the notes after them.", "structure": {"cell": {"a": 6.4, "c": 4.977}, "sites": [["Cs", "2d", "1/3", "2/3", 0.3023], ["Zr", "1a", 0, 0, 0], ["F", "6i", 0.1521, 0.8479, 0.7771]], "relaxed_in": "r²SCAN", "starting_structure": "a measured one from the Crystallography Open Database"}, "values": {"host_band_gap_eV": 9.22, "stable_charges": [1, -1], "transition_levels": [{"charges": "+1/-1", "above_valence_band_eV": 6.34, "below_conduction_band_eV": 2.87}]}, "ground_state": {"method": "r²SCAN", "program": "our DFT code", "energy_above_hull_meV_per_atom": 0, "magnetic_order": "none"}, "notes_on_the_results": {"notes": ["VASP then ran HSE06 on three of the defect's structures and on the perfect cell, with the atoms held. Those are the states that were stable in r²SCAN or might become so, and the hybrid hasn't tested any other charge. The valence-band top is the perfect cell's highest level, moved by r²SCAN's step from its k-point to the true top, and the gap of 9.2 eV is HSE06's by our DFT code.", "As the Fermi level rises through the gap, the defect's charge goes from +1 to −1. (+1/−1) lies 6.34 eV above the valence-band top and 2.87 eV below the conduction-band bottom. It takes more than one electron at once (negative U), and there the charge 0 lies 1.10 eV higher.", "Counting from the valence-band top, the study from r²SCAN's energies, in the same gap, has (+1/−1) at 6.20 eV.", "At a charge of +1, it has 2 F at 1.12 to 1.17 Å. At a charge of −1, it has 2 Zr at 2.01 Å and 6 F at 2.39 Å.", "HSE06 often makes so wide a gap too narrow, by a few tenths of an eV or, in the widest, by over 2 eV, so levels may lie further from one edge or both than is given, and one just inside the true gap may be missed.", "The remaining notes are on the crystal's structure and ground state.", "Learned potentials relaxed some other structures of this formula and put them higher, and DFT didn't calculate them, so one may still be lower."]}, "run_times": {"this_property": ["Our DFT code, r²SCAN single point (9 atoms, 60 k-points): 10 s on 4 vCPUs (Intel Xeon).", "Our DFT code, HSE06 single point with band energies (9 atoms, 36 k-points, bands at 2 k-points): 24 s on 16 vCPUs (Intel Xeon).", "Our DFT code, r²SCAN single point with band energies (9 atoms, 150 k-points, bands at 4 k-points): 12 s on 4 vCPUs (Intel Xeon).", "Our DFT code, r²SCAN DFPT Γ-point phonons, permittivity and Born charges with their ground state (9 atoms, 60 k-points, further k-points of its own for the field's response): 15 s on 16 vCPUs (AMD EPYC).", "pydefect, finite-size charge corrections, 12 runs: 2 s each on 4 vCPUs (Intel Xeon), summing to 24 s.", "Its runs, timed or not, include those on the perfect crystal, and the semilocal search for the defect's structures."]}}